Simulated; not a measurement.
{"formula": "Ba3Sr3Sb2N2", "space_group": "P6_3/mmc", "property": "point defect", "of": {"defect": "Sb vacancy", "site": ["Sb", "2a", 0, 0, 0]}, "method": {"name": "HSE06 supercell at one k-point, with the atoms held where r²SCAN+rVV10 left them after a search in PBEsol, and corrected for its size", "program": "VASP 6.6.1, with our DFT code for the band gap and the permittivities, and pydefect 0.10.1 for the correction", "known_error": "Seven anion vacancies' levels were 0.5 eV from measured ones on average."}, "notes": ["Charges from +3 to +1 were calculated, in a supercell of 60 atoms whose images lie 12.6 Å apart. There, at one mean-value k-point, away from Γ, VASP relaxed seven defect structures with PBEsol, and then, with r²SCAN+rVV10, the best at each charge that the defect held. A relaxation stops, often at its first step in the second functional, once it is predicted to gain under 4 meV more in the first or 8 meV in the second, and that gain is counted. One that runs out of steps may have up to 50 meV left. The size correction (after Kumagai and Oba) uses a static permittivity of 28 to 36 by axis. Of two sites it is on the one that is lowest at a charge of +3, by 0.97 eV in PBEsol. Its other charges were started only there, and on another site its levels may differ.", "A shallow level's depth isn't the hybrid's own, since the model takes its mass and permittivity from the study in r²SCAN.", "The remaining notes are on the crystal's structure and ground state.", "Without spin–orbit coupling, a narrow gap in r²SCAN+rVV10 of a compound of Sb, Te, Hg or Tl can be too wide as well as too narrow."], "caution": "Some of these results are doubtful; see the notes after them.", "values": {"host_band_gap_eV": 1.34, "stable_charges": [2, 1, 0], "further_charges_may_be_stable": true, "transition_levels": [{"charges": "+2/+1", "above_valence_band_eV": 0.61, "below_conduction_band_eV": 0.73}, {"charges": "+1/0", "above_valence_band_eV": 1.34, "below_conduction_band_eV": 0.0, "kind": "shallow donor"}]}, "structure": {"cell": {"a": 7.428, "c": 12.553}, "sites": [["Ba", "6h", 0.8277, 0.6554, 0.25], ["Sr", "6g", 0.5, 0, 0], ["Sb", "2a", 0, 0, 0], ["Sb", "2c", "1/3", "2/3", 0.25], ["N", "4f", "1/3", "2/3", 0.6147]], "relaxed_in": "r²SCAN+rVV10", "starting_structure": "a calculated one from the Materials Project"}, "ground_state": {"method": "r²SCAN+rVV10", "program": "our DFT code", "energy_above_hull_meV_per_atom": 12, "magnetic_order": "none"}, "notes_on_the_results": {"notes": ["VASP then ran HSE06 on two of the defect's structures and on the perfect cell, with the atoms held. Those are the states that were stable in r²SCAN or might become so, and the hybrid hasn't tested any other charge. The valence-band top is the perfect cell's highest level, moved by r²SCAN's step from its k-point to the true top, and the gap of 1.3 eV is HSE06's by our DFT code. These values leave out spin–orbit coupling, which narrows the ground state's gap by 0.06 eV.", "As the Fermi level rises through the gap, the defect's charge goes from +2 to +1, then 0. (+2/+1) lies 0.61 eV above the valence-band top and 0.73 eV below the conduction-band bottom. (+1/0) is shallow: no supercell had that charge, and a hydrogen-like model with a calculated band mass of 0.46 free-electron masses binds it by under 0.01 eV. No negative state was found to be stable in the gap.", "Counting from the valence-band top, the study from r²SCAN+rVV10's energies, in the same gap, has (+2/+1) at 0.63 eV; (+1/0) shallow, under 0.01 eV from the conduction-band bottom by a hydrogen-like model.", "At a charge of +2, with one unpaired electron, its 6 nearest Sr (at first 3.71 Å away) move by up to 0.3 Å outwards, its 6 nearest Ba (at first 3.84 Å away) move about 0.05 Å outwards, and its 6 nearest N (at first 4.52 Å away) move about 0.05 Å inwards. At a charge of +1, its 6 nearest Sr (at first 3.71 Å away) move by up to 0.2 Å outwards, its 6 nearest Ba (at first 3.84 Å away) move about 0.05 Å outwards, and its 6 nearest N (at first 4.52 Å away) move by under 0.05 Å on average.", "No run was made at a charge of 0, so a deeper state there isn't ruled out. No run was made at a negative charge, since the search stops where PBEsol shows no level of the defect's own for more electrons, so such a state isn't ruled out."]}, "run_times": {"this_property": ["Our DFT code, r²SCAN single point, 2 runs (20 atoms): 14 s (18 k-points) and 14 s (75 k-points) on 4 vCPUs (Intel Xeon 6975P-C).", "Our DFT code, r²SCAN single point with band energies, 2 runs (20 atoms, 75 k-points): 14 s (bands at 3 k-points) and 87 s (bands at 48 k-points) on 4 vCPUs (Intel Xeon).", "Our DFT code, HSE06 single point with band energies (20 atoms, 48 k-points, bands at 2 k-points): 4.2 min on 32 vCPUs (Intel Xeon).", "Our DFT code, r²SCAN single point with band energies (20 atoms, 48 k-points, bands at 4 k-points): 29 s on 4 vCPUs (Intel Xeon).", "Our DFT code, r²SCAN DFPT Γ-point phonons, permittivity and Born charges with their ground state (20 atoms, 75 k-points, further k-points of its own for the field's response): 6.2 min on 16 vCPUs (Intel Xeon).", "pydefect, finite-size charge corrections, 12 runs: 2 to 4 s each on 4 vCPUs (AMD EPYC), summing to 33 s.", "Its runs, timed or not, include those on the perfect crystal, and the semilocal search for the defect's structures."]}}